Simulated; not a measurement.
{"formula": "CaPtAu2Ga4", "space_group": "R-3m", "property": "electric field gradients and quadrupole couplings", "method": {"name": "r²SCAN", "program": "dft", "known_error": "These runs use's own PAW data, which differ from the ground state's."}, "notes": ["The gradients are for atoms at rest. Vzz is the tensor's principal value of largest size. A coupling is the size of eQVzz/h, for the isotope's tabulated quadrupole moment Q (Stone, IAEA, INDC(NDS)-0833, 2021). A site's number counts its element's sites in the structure's order.", "Spin–orbit coupling is left out, which can move the gradients at and beside Pt and Au. In our tests it moved some heavy elements' by next to nothing, and Bi's in Bi₂Se₃ by over half.", "We haven't compared a gradient at Pt with measurement, so the known error doesn't cover it."], "caution": "Some of these results are doubtful; see the notes after them.", "values": {"sites": {"Ca": {"Vzz_1e21_V_per_m2": -0.91, "asymmetry": 0.0, "isotope": "43Ca", "quadrupole_coupling_size_MHz": 0.895, "highest_NQR_line_MHz": 0.192}, "Pt": {"Vzz_1e21_V_per_m2": -3.63, "asymmetry": 0.0}, "Au": {"Vzz_1e21_V_per_m2": 28.7, "asymmetry": 0.0, "Vzz_axis": "along c", "isotope": "197Au", "quadrupole_coupling_size_MHz": 380, "highest_NQR_line_MHz": 190}, "Ga1": {"Vzz_1e21_V_per_m2": 11.3, "asymmetry": 0.0, "isotope": "69Ga", "quadrupole_coupling_size_MHz": 46.6, "highest_NQR_line_MHz": 23.3}, "Ga2": {"Vzz_1e21_V_per_m2": -2.85, "asymmetry": 0.0, "isotope": "69Ga", "quadrupole_coupling_size_MHz": 11.8, "highest_NQR_line_MHz": 5.88}}}, "structure": {"cell": {"a": 4.303, "c": 29.478}, "sites": [["Ca", "3a", 0, 0, 0], ["Pt", "3b", 0, 0, 0.5], ["Au", "6c", 0, 0, 0.2707], ["Ga", "6c", 0, 0, 0.139], ["Ga", "6c", 0, 0, 0.4132]], "relaxed_in": "r²SCAN", "starting_structure": "a calculated one from the Alexandria database"}, "ground_state": {"method": "r²SCAN", "program": "dft", "energy_above_hull_meV_per_atom": 117, "magnetic_order": "none"}, "notes_on_the_results": {"notes": ["By Löwdin's projections in the DFT code, Au's d orbitals hold 9.64 electrons, and dxy + dx²−y² − (dxz + dyz)/2 − dz² is −0.09, with z along the axis of Vzz. These counts move charge from anions to cations, so they compare only between sites with like neighbours, and to about 0.03 electron. A positive imbalance makes Vzz more positive, but uneven p orbitals, which aren't counted, often outweigh it.", "The gradient at Pt is what is left of large parts that cancel.", "The gradient at Au is less sure than the known error says. Those of linear gold(I) were 11 to 38% too small, and those of square-planar gold(III) up to 1.9 mm/s off, most of all where the measured one is near zero.", "At Ca, Pt, Ga1 and Ga2, a coarser mesh of k-points may change the gradient by up to a quarter, or by 0.04 × 10²¹ V/m² where it is small."]}, "run_times": {"this_property": ["r²SCAN single point with electric field gradients (8 atoms, 2,700 k-points): 61 s on 4 vCPUs (Intel Xeon).", "r²SCAN single point with electric field gradients on a coarser k-mesh as a check (8 atoms, 1,350 k-points): 32 s on 4 vCPUs (Intel Xeon).", "r²SCAN single point (8 atoms, 722 k-points): 35 s on 4 vCPUs (Intel Xeon).", "Together these used 8.5 vCPU-minutes."]}}